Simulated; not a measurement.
{"step": "Rh(cod)* + O* → Rh(cyclo[CCH2CH2CHCHCH2CH2CH])* + OH*", "abbreviations": {"cod": "1,5-cyclooctadiene, C8H12"}, "face": "Rh(100)", "about": "Part of a network of reactions for the thermal atomic layer deposition of Rh on itself. The slab was cut from the crystal at rev-vdW-DF2's lattice (a = 3.811 Å), and is 7.6 Å thick, with its lowest 60% of atoms held. In rev-vdW-DF2 its surface energy is 14% above that of the lowest face that was tried, (111). In rev-vdW-DF2's tests of this slab with Cl, CO and an adatom, a finer k-mesh than the energies' moved an energy of adsorption by up to 0.01 eV (0.6%), a wider cell (where the site was the same) by 0.007 eV (0.4%), and more held layers by 0.02 eV (1.1%), where the percentages are of those energies' mean size.", "method": "Plane-wave PAW DFT in our DFT code. rev-vdW-DF2 made the structures and vibrations, from starts that learned potentials proposed, and r²SCAN+rVV10, optB88-vdW and RPBE are single points on those structures. optB88-vdW is close kin to rev-vdW-DF2, so their agreement shows little, and RPBE has no dispersion, so it binds large fragments too weakly. A star marks what is adsorbed. Each fragment is alone in its cell on a clean face, where a film that grows is crowded and rough. Energies are electronic, with no zero-point energy unless they say so. The slab is Rh125, with its lowest 75 atoms held, in a cell of 1.82 nm² by 27.5 Å, with a dipole correction. Its k-mesh is 2×2 shifted for structures and 3×3 shifted for energies, which are extrapolated from a Gaussian smearing of 0.2 eV. Each energy had a search for lower electronic states. rev-vdW-DF2's also tested for a magnet, and the other methods have spin only where it found one. Wavenumbers are with the slab held still, so by the reduced mass the stretch of a bond to one of its atoms is too low, by up to about half where that atom is much the lighter. Reactants and products are each at their lowest found, and apart, from runs that aren't among those timed here. Atoms count as bonded within 1.22 times the sum of their covalent radii plus 0.1 Å, and hollows of different stacking aren't told apart.", "search": "The learned potential PET-MAD began 18 scans and 40 guesses with the bonds half made, and refined the lowest, which it also tried at 24 other places. Another learned potential climbed from 32 copies of the lowest tops. DFT tried 2 of the lowest paths, and a lower one may exist. Moves between sites and conformers are taken to be faster than the step. One calculator jumped between all these structures, which is the likely cause of any warning on its trajectory's energy.", "known_errors": ["Against 15 barriers of small molecules on Ru, Rh, Ir and NiAl, derived from measurements (three are those of functionals that match molecular beams, one of them RPBE), the mean absolute error was 0.41 eV (46% of the mean size) in rev-vdW-DF2, 0.50 (55%) in r²SCAN+rVV10, 0.35 (39%) in optB88-vdW and 0.16 (18%) in RPBE. On average rev-vdW-DF2 put the 7 from the gas 0.56 eV (77%) too low, the 5 splittings on the surface 0.29 eV (31%) too low and the 3 recombinations 0.28 eV (22%) too high. In rev-vdW-DF2, 29 differences between them of over 0.2 eV (0.87 on average) were 58% off, and 86% had the right sign. So rev-vdW-DF2 missed our pass mark (0.2 eV and 25%, with differences under 50% off and 85% right in sign). RPBE met it. Trends between faces are barely tested. No measured case had a halogen, a precursor or a large ligand, or was on Mo or a silicide.", "In all 26 whole reactions that were checked against tabulated enthalpies (of metal halides, carbonyls and RuO₄), all four methods put the way from the gaseous precursor to the film too far uphill, by a mean 1.6 to 1.9 eV a molecule (47% to 57% of the mean size). Their spread doesn't show this error, and how it's shared among the steps is unknown.", "A random 162 steps were searched again on PET-MAD alone, about three times as hard and from another seed. In rev-vdW-DF2 its top was over 0.1 eV lower (about 14% of a typical barrier) in 24, and that much higher in 11. Only 10 of the lower ones were converged saddles that lead to the products, and those were at most 0.5 eV lower.", "As a test of the program alone, VASP made r²SCAN+rVV10 single points on the same structures for 1099 steps of smaller fragments without spin. Its barriers differed from our DFT code's by a mean 0.004 eV (0.6% of their mean size), and by at most 0.03."], "outcome": "The top is a saddle that was converged on DFT's forces, with a negative curvature along its mode. DFT relaxations from its two sides gave the structures before and after it. Those could stop at 0.05 eV/Å, so either may be a shelf and no true minimum.", "top_above_the_reactants_eV": {"rev-vdW-DF2": 0.74, "r²SCAN+rVV10": 0.77, "optB88-vdW": 0.85, "RPBE": 1.11, "range": "0.37 eV, 43% of their mean size (0.11 eV without RPBE)"}, "reaction_energy_eV": {"rev-vdW-DF2": -0.21, "r²SCAN+rVV10": -0.35, "optB88-vdW": -0.06, "RPBE": 0.24, "range": "0.59 eV, 274% of their mean size (0.29 eV without RPBE)", "signs": "differ, but only by RPBE's"}, "rates": {"about": "By transition-state theory, at kT/h over the highest in free energy of the top and the two sides, with no tunnelling, diffusion or count of equivalent paths. Where two fragments meet, a constant is per site, and is to be multiplied by both coverages. The adsorbate's atoms vibrate harmonically on a rigid slab, with imaginary modes and those under 50 cm⁻¹ raised to that, which understates the entropy of what is loosely bound.", "°C": [200, 300, 400], "forward": {"rev-vdW-DF2_zero_point_change_to_the_top_eV": -0.18, "rev-vdW-DF2_prefactor_over_the_top_at_300_°C_per_s": "7.7e+11", "log10_rate_constant_per_s": {"rev-vdW-DF2": [5.9, 7.0, 7.7], "r²SCAN+rVV10": [5.6, 6.7, 7.5], "optB88-vdW": [4.8, 6.1, 6.9], "RPBE": [2.0, 3.8, 5.0], "range": [3.9, 3.2, 2.7], "range_without_RPBE": [1.1, 0.9, 0.8]}}, "backward": {"rev-vdW-DF2_zero_point_change_to_the_top_eV": -0.1, "rev-vdW-DF2_prefactor_over_the_top_at_300_°C_per_s": "9.6e+12", "log10_rate_constant_per_s": {"rev-vdW-DF2": [3.9, 5.5, 6.7], "r²SCAN+rVV10": [2.1, 4.0, 5.4], "optB88-vdW": [4.4, 5.9, 7.0], "RPBE": [4.8, 6.3, 7.3], "range": [2.7, 2.3, 1.9], "range_without_RPBE": [2.3, 1.9, 1.6]}}}, "in_rev-vdW-DF2": {"apart": {"Rh(cod)*": "Rh to 4 Rh", "O*": "O to 4 Rh", "Rh(cyclo[CCH2CH2CHCHCH2CH2CH])*": "Rh to 4 Rh; C to 1 Rh; C to 2 Rh; H to 1 Rh", "OH*": "O to 2 Rh"}, "along_the_path": {"before": {"eV_against_the_top_on_the_structures_mesh": -0.58, "parting_C4–H5_Å": 1.1, "forming_H5–O22_Å": 2.42, "bonded": "Rh to 4 Rh; O to 2 Rh"}, "top": {"eV_against_the_top_on_the_structures_mesh": 0.0, "parting_C4–H5_Å": 1.34, "forming_H5–O22_Å": 1.36, "bonded": "Rh to 4 Rh; C to 1 Rh; O to 2 Rh"}, "after": {"eV_against_the_top_on_the_structures_mesh": -0.84, "parting_C4–H5_Å": 2.39, "forming_H5–O22_Å": 0.98, "bonded": "Rh to 4 Rh; C to 1 Rh; O to 2 Rh"}}, "at_the_top": {"bonds_to_the_slab_Å": {"Rh1–Rh(s)": [2.6, 2.6, 2.62, 2.69], "C4–Rh(s)": [2.18], "O22–Rh(s)": [1.98, 1.98]}, "own_bonds_Å": {"Rh1–C2": 2.15, "Rh1–C4": 2.21, "C2–C4": 1.44, "C4–H5": 1.34, "C4–C6": 1.52, "C6–C9": 1.54, "Rh1–C12": 2.21, "C9–C12": 1.51, "Rh1–C14": 2.17, "C12–C14": 1.41, "C14–C16": 1.52, "C2–C19": 1.51, "C16–C19": 1.54}, "bader_charge_e": -0.45, "bader_charges_e": {"Rh1": 0.23, "C2": -0.08, "C4": -0.29, "C6": 0.04, "C9": 0.04, "C12": -0.09, "C14": -0.09, "C16": 0.05, "C19": 0.05, "O22": -0.82}, "work_function_eV": {"clean": 5.37, "with_it": 4.63}, "d_band_centre_of_the_bonded_atoms_when_clean_eV": -1.69, "largest_move_of_a_slab_atom_Å": 0.13, "wavenumbers_cm-1": "1341i 57 76 86 108 134 143 171 204 234 240 262 299 328 346 383 416 448 478 504 569 648 672 734 774 781 815 840 847 865 916 954 962 976 996 1034 1070 1132 1151 1168 1180 1198 1202 1262 1269 1284 1307 1309 1343 1367 1383 1411 1419 1451 1456 2776 2846 2896 2904 2937 2957 2961 2969 2991 2997 3019", "structure_Å": "Rh1 0.00 0.00 1.83; C2 -1.81 -0.41 2.91; H3 -2.64 0.14 2.44; C4 -1.43 -1.63 2.27; H5 -2.53 -2.16 1.73; C6 -0.74 -2.76 3.02; H7 -1.19 -2.82 4.03; H8 -1.00 -3.72 2.53; C9 0.80 -2.66 3.11; H10 1.16 -3.17 4.02; H11 1.24 -3.23 2.26; C12 1.35 -1.26 3.05; H13 2.37 -1.17 2.64; C14 0.85 -0.19 3.82; H15 1.48 0.71 3.89; C16 -0.20 -0.38 4.89; H17 0.02 0.29 5.74; H18 -0.14 -1.40 5.29; C19 -1.62 -0.08 4.38; H20 -1.84 0.99 4.50; H21 -2.38 -0.62 4.98; O22 -3.77 -2.68 1.48; Rh(s) -1.32 -1.46 0.10; Rh(s) -1.32 1.32 0.02; Rh(s) 1.40 -1.41 0.01; Rh(s) 1.37 1.31 0.05; Rh(s) -3.99 -4.10 0.13; Rh(s) -4.06 -1.32 0.06"}}, "notes": ["Whatever has over nine atoms other than H is in a wider cell than the rest. Each energy is taken against its own cell's clean slab."], "run_times": ["a search for a fragment's poses with the learned potential PET-MAD (146 atoms): 1,328 s on 16 vCPUs (Intel Xeon).", "a search for a step's saddles with the learned potential PET-MAD (147 atoms): 1,622 s on 16 vCPUs (Intel Xeon).", "rev-vdW-DF2 search for a saddle and its ends in our DFT code, with the learned potential PET-MAD choosing the steps (147 atoms): 1,934 s on 16 vCPUs (AMD EPYC).", "rev-vdW-DF2 relaxation of a slab in our DFT code (125 atoms): 209 s on 16 vCPUs (Intel Xeon).", "a run of our DFT code that needed more memory, 2 runs (125 to 147 atoms): 197 to 1,071 s each on 16 vCPUs (AMD EPYC, Intel Xeon).", "rev-vdW-DF2 single point on a slab in our DFT code, with a search for lower electronic states, 2 runs (125 to 147 atoms): 774 to 957 s each on 32 vCPUs (AMD EPYC, Intel Xeon).", "r²SCAN+rVV10 single point on a slab in our DFT code, with a search for lower electronic states, 2 runs (125 to 147 atoms): 551 to 1,175 s each on 16 vCPUs (Intel Xeon).", "optB88-vdW single point on a slab in our DFT code, with a search for lower electronic states, 2 runs (125 to 147 atoms): 224 to 404 s each on 16 vCPUs (AMD EPYC, Intel Xeon).", "RPBE single point on a slab in our DFT code, with a search for lower electronic states, 2 runs (125 to 147 atoms): 101 to 288 s each on 16 vCPUs (AMD EPYC, Intel Xeon).", "rev-vdW-DF2 single point on a slab in our DFT code, with a search for lower electronic states (125 atoms): 273 s on 16 vCPUs (Intel Xeon).", "searches for saddles and their ends with a learned potential, and not DFT (147 atoms): 9 s on one shared H100.", "rev-vdW-DF2 force constants of an adsorbate by finite differences in our DFT code, 4 runs (147 atoms): 1,817 to 2,209 s each on 16 vCPUs (AMD EPYC)."]}